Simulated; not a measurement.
{"material": "Au(111) on NiSi(111) (MnP structure)", "family": "metal films on silicides and a germanide", "design": {"metal": "Au(111)", "substrate": "NiSi(111)"}, "interface": "Au(111) on NiSi(111) (MnP structure)", "metal_structure": "fcc", "model": "A clean film on a clean face, at 0 K. It is strained to a common cell with at least six of its atoms to a layer, and never to a smaller one or a multiple of that, even where the two lattices match, so it usually meets the face at many different sites. The work of adhesion is the work to part them, or twice the metal's surface energy if that is less. The contact angle follows from it by the Young–Dupré equation.", "method": "r²SCAN+rVV10 with PAW at 450 eV, in the DFT code. The learned potential PET-MAD searched for the face's reconstruction and the film's placing, and DFT relaxed the lowest that it found, with the ceramic's lower half held and the film's outer layers rigid. There is no dipole correction. The metal's surface energy is for the film's own strain, by r²SCAN+rVV10, with its own PAW datasets and a smooth cutoff centred on 420 eV. The crystal was strained in the plane as the film is, and its planes' spacing was relaxed. A slab of eight such planes, with one cell in the plane and so no room to reconstruct, was relaxed along its normal, and counted from that crystal. Left free, its planes had moved sideways by under 0.5 Å. With no strain that method gives 1.21 J/m², against 1.22 at 450 eV in the DFT code. Each material's crystal, the ceramic's surface energy and an insulator's band edges were calculated once beforehand, and aren't among this design's timed runs. The crystals and edges are from the DFT code, and a surface energy whose method isn't given above is from the DFT code.", "check_against_measurements": {"summary": "No measurement of wetting was found for these crystals, so the values are unchecked. On insulating oxides and halides, the same method's changes were 0.73 J/m² off, against 0.84 for predicting none.", "properties": {}}, "caution": "Some of these results are doubtful; see the notes after them.", "work_of_adhesion_J_per_m2": 2.2, "work_to_part_J_per_m2": 2.33, "work_to_part_before_sides_relax_J_per_m2": 2.53, "work_to_part_by_PET_MAD_J_per_m2": 1.65, "given_back_as_sides_relax_J_per_m2": {"film": 0.15, "ceramic": 0.06}, "contact_angle_degrees": 0, "metal_surface_energy_J_per_m2": 1.1, "ceramic_surface_energy_mean_of_both_faces_J_per_m2": 2.08, "first_layer_above_highest_ceramic_atom_angstrom": 1.83, "first_layer_to_nearest_ceramic_atom": {"Au–Ni": {"least_angstrom": 2.53, "mean_angstrom": 2.75, "film_atoms": 11, "film_atoms_near_the_least": 9, "near_means_within_angstrom": 0.35}, "Au–Si": {"least_angstrom": 2.43, "mean_angstrom": 2.79, "film_atoms": 11, "film_atoms_near_the_least": 7, "near_means_within_angstrom": 0.35}}, "in_the_top_angstrom_of_a_cell_of_the_bare_face": "3 Ni and 4 Si", "area_angstrom2": 75.8, "film_principal_strains": [-0.0161, -0.0381], "angle_as_laid_between_film_shortest_in_plane_bond_and_face_shortest_repeat_degrees": 23.9, "k_mesh": [4, 3, 1], "crystals": ["NiSi is indexed in Pnma, with a = 5.106 Å, b = 3.337 Å, c = 5.549 Å, as DFT relaxed it. It started from the Crystallography Open Database's entry 2300558, which PET-MAD relaxed first."], "structure_relaxed_by_PET_MAD": {"cell_angstrom": [[4.275, 6.212, 0.0], [-7.925, 6.212, 0.0], [0.0, 0.0, 29.289]], "elements": ["Ni", "Ni", "Si", "Si", "Ni", "Ni", "Si", "Si", "Si", "Si", "Ni", "Ni", "Si", "Si", "Ni", "Ni", "Ni", "Ni", "Si", "Si", "Ni", "Ni", "Si", "Si", "Si", "Si", "Ni", "Ni", "Si", "Si", "Ni", "Ni", "Ni", "Ni", "Si", "Si", "Ni", "Ni", "Si", "Si", "Si", "Si", "Ni", "Ni", "Si", "Si", "Ni", "Ni", "Ni", "Ni", "Si", "Si", "Ni", "Ni", "Si", "Si", "Si", "Si", "Ni", "Ni", "Si", "Si", "Ni", "Ni", "Au", "Au", "Au", "Au", "Au", "Au", "Au", "Au", "Au", "Au", "Au", "Au", "Au", "Au", "Au", "Au", "Au", "Au", "Au", "Au", "Au", "Au", "Au", "Au", "Au", "Au", "Au", "Au", "Au", "Au", "Au", "Au", "Au", "Au", "Au", "Au", "Au", "Au", "Au", "Au", "Au", "Au", "Au", "Au"], "positions_angstrom": [[-5.387, 9.646, 5.5], [-3.562, 3.434, 5.5], [0.375, 2.966, 5.784], [-1.45, 9.179, 5.784], [-1.313, 4.543, 6.157], [-3.138, 10.755, 6.157], [0.251, 6.2, 6.136], [-5.849, 6.2, 6.136], [2.616, 5.547, 6.048], [-3.484, 5.547, 6.048], [-0.099, 0.843, 6.418], [-1.924, 7.055, 6.418], [-3.733, 8.477, 6.472], [-1.908, 2.265, 6.472], [-5.943, 8.16, 7.347], [0.157, 8.16, 7.347], [1.037, 4.431, 7.529], [-5.063, 4.431, 7.529], [-3.025, 10.318, 8.31], [-1.2, 4.106, 8.31], [3.174, 5.622, 8.47], [-2.926, 5.622, 8.47], [0.301, 1.17, 8.656], [-1.525, 7.382, 8.656], [-5.173, 6.4, 8.691], [0.927, 6.4, 8.691], [-3.765, 8.162, 8.837], [-1.939, 1.95, 8.837], [-5.483, 9.692, 9.061], [-3.658, 3.48, 9.061], [0.202, 3.158, 9.784], [-1.623, 9.371, 9.784], [-0.778, 5.636, 10.074], [-6.893, 5.643, 10.07], [3.076, 5.318, 10.785], [-3.005, 5.332, 10.797], [-4.731, 6.864, 10.978], [1.367, 6.859, 10.972], [-3.327, 8.626, 11.151], [-1.519, 2.434, 11.132], [0.952, 1.436, 11.171], [-0.883, 7.63, 11.193], [-5.568, 9.389, 11.356], [-3.757, 3.18, 11.374], [0.615, 4.684, 11.575], [-5.49, 4.684, 11.522], [-3.488, 10.575, 12.391], [-1.648, 4.385, 12.394], [-2.573, 6.886, 12.55], [-0.729, 0.672, 12.478], [-4.771, 6.534, 13.264], [1.31, 6.608, 13.279], [-6.558, 8.027, 13.415], [-0.48, 8.016, 13.452], [-5.083, 9.641, 13.824], [-3.198, 3.312, 13.836], [-2.681, 8.822, 13.8], [-0.859, 2.574, 13.736], [0.631, 4.339, 13.797], [-5.43, 4.295, 13.711], [-1.056, 5.93, 14.136], [-7.106, 5.9, 14.014], [2.891, 5.562, 14.429], [-3.242, 5.424, 14.462], [-2.442, 3.558, 16.313], [-2.67, 6.46, 16.694], [-5.086, 7.518, 15.632], [0.121, 2.422, 16.029], [-0.387, 8.08, 16.186], [-2.902, 9.204, 16.277], [-5.517, 10.241, 16.422], [-0.145, 5.239, 16.354], [-4.962, 4.739, 16.375], [-3.22, 12.056, 16.414], [2.123, 6.937, 16.474], [-1.52, 2.235, 18.847], [-1.785, 5.026, 18.969], [-4.375, 6.183, 18.932], [-6.896, 7.333, 18.789], [0.47, 6.744, 18.888], [-2.062, 7.911, 18.972], [-4.625, 8.985, 18.83], [0.756, 3.906, 18.826], [0.205, 9.556, 18.868], [-2.344, 10.7, 18.856], [-4.887, 11.822, 18.93], [-0.641, 0.903, 21.422], [-0.916, 3.727, 21.422], [-3.467, 4.856, 21.422], [-6.017, 5.986, 21.422], [1.358, 5.421, 21.422], [-1.192, 6.551, 21.422], [-3.742, 7.68, 21.422], [-6.292, 8.81, 21.422], [1.083, 8.245, 21.422], [-1.467, 9.374, 21.422], [-4.017, 10.504, 21.422], [-2.525, 3.539, 23.789], [-2.8, 6.362, 23.789], [-5.35, 7.492, 23.789], [0.025, 2.409, 23.789], [-0.525, 8.057, 23.789], [-3.075, 9.186, 23.789], [-5.625, 10.316, 23.789], [-0.25, 5.233, 23.789], [-5.075, 4.668, 23.789], [-3.35, 12.01, 23.789], [2.025, 6.927, 23.789]]}, "structure_relaxed_by_DFT": {"cell_angstrom": [[4.275, 6.212, 0.0], [-7.925, 6.212, 0.0], [0.0, 0.0, 29.289]], "elements": ["Ni", "Ni", "Si", "Si", "Ni", "Ni", "Si", "Si", "Si", "Si", "Ni", "Ni", "Si", "Si", "Ni", "Ni", "Ni", "Ni", "Si", "Si", "Ni", "Ni", "Si", "Si", "Si", "Si", "Ni", "Ni", "Si", "Si", "Ni", "Ni", "Ni", "Ni", "Si", "Si", "Ni", "Ni", "Si", "Si", "Si", "Si", "Ni", "Ni", "Si", "Si", "Ni", "Ni", "Ni", "Ni", "Si", "Si", "Ni", "Ni", "Si", "Si", "Si", "Si", "Ni", "Ni", "Si", "Si", "Ni", "Ni", "Au", "Au", "Au", "Au", "Au", "Au", "Au", "Au", "Au", "Au", "Au", "Au", "Au", "Au", "Au", "Au", "Au", "Au", "Au", "Au", "Au", "Au", "Au", "Au", "Au", "Au", "Au", "Au", "Au", "Au", "Au", "Au", "Au", "Au", "Au", "Au", "Au", "Au", "Au", "Au", "Au", "Au", "Au", "Au"], "positions_angstrom": [[-5.387, 9.646, 5.5], [-3.562, 3.434, 5.5], [0.375, 2.966, 5.784], [-1.45, 9.179, 5.784], [-1.313, 4.543, 6.157], [-3.138, 10.755, 6.157], [0.251, 6.2, 6.136], [-5.849, 6.2, 6.136], [2.616, 5.547, 6.048], [-3.484, 5.547, 6.048], [-0.099, 0.843, 6.418], [-1.924, 7.055, 6.418], [-3.733, 8.477, 6.472], [-1.908, 2.265, 6.472], [-5.943, 8.16, 7.347], [0.157, 8.16, 7.347], [1.037, 4.431, 7.529], [-5.063, 4.431, 7.529], [-3.025, 10.318, 8.31], [-1.2, 4.106, 8.31], [3.174, 5.622, 8.47], [-2.926, 5.622, 8.47], [0.301, 1.17, 8.656], [-1.525, 7.382, 8.656], [-5.173, 6.4, 8.691], [0.927, 6.4, 8.691], [-3.765, 8.162, 8.837], [-1.939, 1.95, 8.837], [-5.483, 9.692, 9.061], [-3.658, 3.48, 9.061], [0.202, 3.158, 9.784], [-1.623, 9.371, 9.784], [-0.775, 5.626, 10.065], [-6.882, 5.626, 10.062], [3.078, 5.307, 10.785], [-3.007, 5.316, 10.799], [-4.736, 6.848, 10.991], [1.365, 6.845, 10.979], [-3.333, 8.617, 11.146], [-1.515, 2.424, 11.133], [0.947, 1.418, 11.153], [-0.887, 7.618, 11.176], [-5.577, 9.378, 11.352], [-3.757, 3.162, 11.356], [0.607, 4.672, 11.57], [-5.49, 4.663, 11.526], [-3.49, 10.552, 12.389], [-1.646, 4.368, 12.398], [-2.574, 6.867, 12.526], [-0.731, 0.652, 12.466], [-4.764, 6.497, 13.285], [1.314, 6.58, 13.286], [-6.559, 8.005, 13.386], [-0.482, 7.998, 13.425], [-5.102, 9.629, 13.814], [-3.201, 3.27, 13.826], [-2.673, 8.802, 13.765], [-0.861, 2.551, 13.722], [0.641, 4.307, 13.781], [-5.421, 4.269, 13.71], [-1.033, 5.924, 14.105], [-7.099, 5.883, 13.981], [2.906, 5.536, 14.419], [-3.199, 5.381, 14.428], [-2.432, 3.587, 16.297], [-2.687, 6.502, 16.638], [-5.081, 7.585, 15.596], [0.113, 2.435, 16.012], [-0.391, 8.114, 16.166], [-2.897, 9.261, 16.225], [-5.538, 10.274, 16.437], [-0.161, 5.272, 16.336], [-4.95, 4.781, 16.342], [-3.206, 12.1, 16.38], [2.125, 6.958, 16.457], [-1.524, 2.248, 18.792], [-1.798, 5.038, 18.882], [-4.39, 6.193, 18.85], [-6.905, 7.348, 18.715], [0.452, 6.755, 18.812], [-2.074, 7.931, 18.9], [-4.631, 8.986, 18.766], [0.75, 3.911, 18.774], [0.197, 9.568, 18.78], [-2.356, 10.716, 18.78], [-4.895, 11.832, 18.87], [-0.631, 0.907, 21.272], [-0.906, 3.731, 21.272], [-3.456, 4.86, 21.272], [-6.006, 5.99, 21.272], [1.369, 5.425, 21.272], [-1.181, 6.554, 21.272], [-3.731, 7.684, 21.272], [-6.281, 8.814, 21.272], [1.094, 8.249, 21.272], [-1.456, 9.378, 21.272], [-4.006, 10.508, 21.272], [-2.514, 3.542, 23.64], [-2.789, 6.366, 23.64], [-5.339, 7.496, 23.64], [0.036, 2.413, 23.64], [-0.514, 8.06, 23.64], [-3.064, 9.19, 23.64], [-5.614, 10.32, 23.64], [-0.239, 5.237, 23.64], [-5.064, 4.672, 23.64], [-3.34, 12.014, 23.64], [2.036, 6.931, 23.64]]}, "work_of_adhesion_is_capped": "The calculated work to part is larger than the metal's own work of cohesion, so the work of adhesion is the latter. The work to part is the interface's, and a margin of under about 0.1 J/m² doesn't settle which would break first.", "notes_on_the_results": {"warnings": ["To fit the cell, the film's area is reduced by over 5%. The metal's surface energy is that strained film's. The comparison with measurements used unstrained ones, so it doesn't test this one.", "The work to part, the contact angle and any cap on the work of adhesion are the strained film's too. A thick film or a drop would shed the strain, and its values would need a less strained cell."]}, "run_times": ["search of a film's placings with PET-MAD (108 atoms): 81 s on 16 vCPUs (AMD EPYC).", "r²SCAN+rVV10 relaxation of a slab, 5 runs (44 to 108 atoms): 57 to 271 s each on 16 vCPUs (AMD EPYC, Intel Xeon).", "r²SCAN+rVV10 relaxation of a metal's crystal and slab, 4 runs (8 atoms): 27 to 112 s each on 16 vCPUs (AMD EPYC, Intel Xeon)."]}